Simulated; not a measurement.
{"formula": "Li2Sr2Al(PO4)3", "space_group": "P2_1/c", "property": "spin–orbit splittings at the band edges", "method": {"name": "r²SCAN with spin–orbit coupling", "program": "dft", "known_error": "In our tests on 11 semiconductors with no atom heavier than tellurium, r²SCAN's split-off energies were typically 5% under the measured ones (in Carrier and Wei, arXiv:cond-mat/0403409), while its gaps are usually too narrow, and its spin splittings have had only one test against measurement (Sakano et al., arXiv:1205.3005)."}, "notes": ["The bands, and so the gap, were made self-consistent with spin–orbit coupling, with no atom moved.", "The crystal has an inversion, which with time reversal keeps every level twofold, so no band's spins are split.", "The remaining notes are on the crystal's structure and ground state.", "The gap in r²SCAN is typically 20 to 30% too narrow, by our tests."], "values": {"r²SCAN_gap_without_the_coupling_eV": 6.28, "r²SCAN_gap_with_the_coupling_eV": 6.28, "valence_top_at": "Γ", "conduction_bottom_at": "Γ", "valence_spin_splitting_meV": 0, "valence_spin_splitting_coefficient_α_eV_Å": 0, "conduction_spin_splitting_meV": 0, "conduction_spin_splitting_coefficient_α_eV_Å": 0}, "structure": {"cell": {"a": 4.936, "b": 22.103, "c": 9.812, "beta": 118.75}, "sites": [["Li", "4e", 0.1717, 0.2329, 0.4305], ["Li", "4e", 0.1802, 0.5685, 0.4029], ["Sr", "4e", 0.478, 0.6612, 0.7418], ["Sr", "4e", 0.4777, 0.1602, 0.2633], ["Al", "4e", 0.4897, 0.5093, 0.2507], ["P", "4e", 0.1262, 0.0658, 0.9028], ["P", "4e", 0.1677, 0.7272, 0.4092], ["P", "4e", 0.1764, 0.0765, 0.4349], ["O", "4e", 0.0935, 0.1266, 0.8251], ["O", "4e", 0.1283, 0.2497, 0.731], ["O", "4e", 0.1491, 0.6574, 0.416], ["O", "4e", 0.1741, 0.567, 0.1328], ["O", "4e", 0.1929, 0.5462, 0.6143], ["O", "4e", 0.1978, 0.7465, 0.0611], ["O", "4e", 0.2434, 0.1448, 0.4554], ["O", "4e", 0.2444, 0.0166, 0.8355], ["O", "4e", 0.2649, 0.0535, 0.3132], ["O", "4e", 0.3575, 0.0702, 0.0799], ["O", "4e", 0.3601, 0.0478, 0.5951], ["O", "4e", 0.454, 0.7443, 0.3941]], "relaxed_in": "r²SCAN", "starting_structure": "a measured one from the Crystallography Open Database"}, "ground_state": {"method": "r²SCAN", "program": "dft", "energy_above_hull_meV_per_atom": 0, "magnetic_order": "none"}, "notes_on_the_results": {"notes": ["Without the coupling, neither edge is a threefold level that lies clear of the other bands, so no split-off energy is given."]}, "run_times": {"this_property": ["r²SCAN+SOC single point with band energies (80 atoms, 12 k-points, with a search for the band edges over many further k-points): 59 s on 16 vCPUs (AMD EPYC)."]}}